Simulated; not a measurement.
{"material": "amorphous MgO on InGaAs₂", "family": "amorphous insulators on silicon, germanium and other cubic channels", "design": {"channel": "InGaAs2", "host": "Mg", "guest": null, "share": 0.5, "nitrogen": 0}, "what": "one periodic stack of amorphous MgO and InGaAs₂(001), with two interfaces", "formula": "Ga24In24Mg91As40O103", "method": "A stack is periodic, with two abrupt interfaces on InGaAs₂(001), and has no native oxide, interlayer, hydrogen or fixed charge. Both of the channel's faces end in Ga and In. The insulator has just enough extra anions to take the electrons of the faces' cut bonds. The channel is an unstrained, ordered cell of eight atoms, and not a random alloy. The insulator was melted and quenched between the faces by the learned potential PET-MAD, with every mass set to 25 u, under restraints that keep the channel whole, its back bonds free of anions, the anions apart and the film unpolarised. Then r²SCAN relaxed it for up to about eight steps at one k-point, with the channel's inner planes held, and lined up the two sides by the potentials at their atoms. The insulator's edges are medians over 6 cells of the glass alone, which PET-MAD quenched and r²SCAN relaxed. They are from PBE0 with 1/ε∞ of exact exchange, in one snapshot of PET-MAD's zero-point and 300 K vibrations. The channel's edges are HSE06's at r²SCAN's lattice, with the valence edge raised as spin–orbit coupling raises r²SCAN's. The code is our DFT code, but for the channel's lattice and spin–orbit shift and the glass's ε∞, which are VASP's.", "check_against_measurements": {"summary": "This method failed its check, against internal photoemission from one group on 12 channels and photoemission from seven groups on silicon. Between channels, a change in the insulator's conduction edge over the channel's valence edge was 0.68 eV off (root mean square), where 0.5 was allowed and predicting no change gives 0.70. A change of insulator was 0.69 eV off for electrons, against 0.64, and 0.87 for holes, against 0.92. Without silica, both were about twice as far off as predicting no change. Against internal photoemission, the conduction edges of insulators other than silica lay 0.5 eV too low on silicon, on average, and 0.5 eV too high on germanium. Barriers for holes were 0.7 eV too high on average, and Al₂O₃'s and HfO₂'s on silicon 0.9 to 2.3 eV too high. Nine of the alloy channels weren't compared, SiGe among them. The channel's gap, which the barrier for electrons subtracts, is unchecked, as are the density, the permittivity and the bonds.", "properties": {}}, "caveats": ["The potential feels no long-range field, and it sets where the ions near the interface end up, and so the interface's dipole. Melting eight pairs again in r²SCAN moved their mean barriers by up to 0.7 eV, and the standard errors leave that out.", "A stack has a gap if r²SCAN gives it over 0.3 eV at its one k-point. The others are averaged in, and the mean is unsound if they are the majority.", "By our own rule, a cell is partly crystallised if its cations' strongest Bragg peak is over half a perfect crystal's. Glassy ones have 0.15 to 0.4 of it, and some lie between.", "The hybrid's gaps of these glasses can miss those of real films by about 2 eV either way. Silica's is 9.9 eV against a measured 8.9 (Afanas'ev and Stesmans, 2000)."], "this_stack": {"electron_barrier_ev": 1.894, "hole_barrier_ev": 3.246, "r2scan_gap_at_one_k_point_ev": 1.347}, "mean_of_all_stacks": {"electron_barrier_ev": 2.218, "hole_barrier_ev": 2.922, "percent_with_a_gap": 100.0}, "partly_crystallised": false, "strongest_bragg_peak_of_the_cations": 0.203, "mean_atom_of_the_channel_faces": {"bonds_to_insulator_anions": 2.188, "bonds_to_insulator_cations": 0.562, "bonds_along_the_face": 0.0, "share_with_under_four_bonds": 0.0}, "largest_force_left_ev_angstrom": 0.074, "quench_ps": 13.8, "structure_from_learned_potential": {"lattice_angstrom": [[11.782, 0.0, 0.0], [0.0, 11.782, 0.0], [0.0, 0.0, 33.309]], "sites_fractional": [["Ga", 0.0232, 0.0001, 0.438], ["In", 0.229, 0.2331, 0.4502], ["Ga", 0.0007, 0.4882, 0.4403], ["In", 0.2871, 0.7992, 0.4532], ["Ga", 0.5115, 0.0038, 0.4403], ["In", 0.7242, 0.2173, 0.448], ["Ga", 0.5143, 0.5146, 0.4419], ["In", 0.7175, 0.7262, 0.4408], ["As", 0.121, 0.3685, 0.3965], ["As", 0.3865, 0.1361, 0.4019], ["As", 0.1343, 0.8693, 0.3984], ["As", 0.3846, 0.6368, 0.4015], ["As", 0.6183, 0.3694, 0.4008], ["As", 0.8873, 0.1273, 0.399], ["As", 0.6142, 0.8725, 0.3958], ["As", 0.8841, 0.6254, 0.4009], ["Ga", 0.0004, 0.2516, 0.3529], ["In", 0.2574, 0.007, 0.3544], ["Ga", 0.0025, 0.7487, 0.355], ["In", 0.2547, 0.5047, 0.3552], ["Ga", 0.4997, 0.2545, 0.3544], ["In", 0.7537, 0.002, 0.3538], ["Ga", 0.4966, 0.7469, 0.3527], ["In", 0.751, 0.4979, 0.3549], ["As", 0.1151, 0.125, 0.3095], ["As", 0.385, 0.375, 0.3095], ["As", 0.1151, 0.625, 0.3095], ["As", 0.385, 0.875, 0.3095], ["As", 0.6151, 0.125, 0.3095], ["As", 0.885, 0.375, 0.3095], ["As", 0.6151, 0.625, 0.3095], ["As", 0.885, 0.875, 0.3095], ["Ga", 0.0, 0.0, 0.2653], ["In", 0.25, 0.25, 0.2653], ["Ga", 0.0, 0.5, 0.2653], ["In", 0.25, 0.75, 0.2653], ["Ga", 0.5, 0.0, 0.2653], ["In", 0.75, 0.25, 0.2653], ["Ga", 0.5, 0.5, 0.2653], ["In", 0.75, 0.75, 0.2653], ["As", 0.1151, 0.375, 0.2211], ["As", 0.385, 0.125, 0.2211], ["As", 0.1151, 0.875, 0.2211], ["As", 0.385, 0.625, 0.2211], ["As", 0.6151, 0.375, 0.2211], ["As", 0.885, 0.125, 0.2211], ["As", 0.6151, 0.875, 0.2211], ["As", 0.885, 0.625, 0.2211], ["Ga", 0.0, 0.25, 0.1769], ["In", 0.25, 0.0, 0.1769], ["Ga", 0.0, 0.75, 0.1769], ["In", 0.25, 0.5, 0.1769], ["Ga", 0.5, 0.25, 0.1769], ["In", 0.75, 0.0, 0.1769], ["Ga", 0.5, 0.75, 0.1769], ["In", 0.75, 0.5, 0.1769], ["As", 0.1151, 0.125, 0.1326], ["As", 0.385, 0.375, 0.1326], ["As", 0.1151, 0.625, 0.1326], ["As", 0.385, 0.875, 0.1326], ["As", 0.6151, 0.125, 0.1326], ["As", 0.885, 0.375, 0.1326], ["As", 0.6151, 0.625, 0.1326], ["As", 0.885, 0.875, 0.1326], ["Ga", 0.9972, 0.9951, 0.0861], ["In", 0.2439, 0.2529, 0.0882], ["Ga", 0.9988, 0.4981, 0.0888], ["In", 0.2462, 0.7567, 0.0873], ["Ga", 0.4947, 0.0029, 0.0918], ["In", 0.751, 0.2529, 0.0867], ["Ga", 0.5037, 0.499, 0.0897], ["In", 0.7553, 0.7507, 0.0867], ["As", 0.0983, 0.366, 0.0433], ["As", 0.3819, 0.1236, 0.0468], ["As", 0.1156, 0.8724, 0.0364], ["As", 0.3866, 0.6237, 0.0472], ["As", 0.6219, 0.3887, 0.0421], ["As", 0.8739, 0.1159, 0.0399], ["As", 0.6119, 0.8886, 0.0489], ["As", 0.8964, 0.6229, 0.0422], ["Ga", 0.0024, 0.2196, 0.9953], ["In", 0.2395, 0.0236, 0.9976], ["Ga", 0.0345, 0.708, 0.9935], ["In", 0.2485, 0.4919, 0.0084], ["Ga", 0.4834, 0.2693, 0.0073], ["In", 0.6852, 0.0475, 0.9996], ["Ga", 0.5195, 0.7402, 0.0097], ["In", 0.7485, 0.5261, 0.9949], ["Mg", 0.2047, 0.5843, 0.5822], ["O", 0.5097, 0.6769, 0.6478], ["Mg", 0.8757, 0.8882, 0.9353], ["O", 0.8187, 0.1327, 0.8783], ["O", 0.7336, 0.7574, 0.6854], ["Mg", 0.1337, 0.0793, 0.8256], ["Mg", 0.342, 0.0149, 0.7725], ["Mg", 0.712, 0.6312, 0.5231], ["O", 0.7776, 0.5584, 0.8449], ["Mg", 0.4441, 0.4587, 0.7565], ["Mg", 0.1401, 0.4962, 0.7515], ["Mg", 0.9726, 0.008, 0.6225], ["O", 0.86, 0.5621, 0.5174], ["Mg", 0.3109, 0.0104, 0.5094], ["Mg", 0.4434, 0.6041, 0.5302], ["Mg", 0.2469, 0.232, 0.7363], ["O", 0.4707, 0.8076, 0.9621], ["Mg", 0.5207, 0.2017, 0.762], ["O", 0.3542, 0.5724, 0.8951], ["O", 0.4263, 0.8945, 0.6517], ["O", 0.0758, 0.576, 0.4793], ["O", 0.5752, 0.1757, 0.9729], ["Mg", 0.5896, 0.8282, 0.6637], ["Mg", 0.0301, 0.7304, 0.8962], ["Mg", 0.8023, 0.949, 0.4938], ["Mg", 0.1608, 0.7973, 0.7209], ["O", 0.1962, 0.7579, 0.9078], ["O", 0.1427, 0.1645, 0.9773], ["Mg", 0.0336, 0.6191, 0.8235], ["O", 0.3016, 0.1741, 0.516], ["O", 0.1751, 0.4061, 0.9241], ["O", 0.0686, 0.0268, 0.567], ["O", 0.7966, 0.9759, 0.5514], ["Mg", 0.4531, 0.533, 0.6649], ["O", 0.6853, 0.3045, 0.5057], ["Mg", 0.5646, 0.4025, 0.5248], ["O", 0.4495, 0.9547, 0.8102], ["Mg", 0.766, 0.7274, 0.855], ["Mg", 0.1538, 0.1771, 0.5502], ["O", 0.9585, 0.9117, 0.4776], ["Mg", 0.6881, 0.497, 0.604], ["Mg", 0.5845, 0.7043, 0.5933], ["O", 0.9636, 0.767, 0.8403], ["O", 0.3062, 0.86, 0.7481], ["Mg", 0.3723, 0.405, 0.5989], ["Mg", 0.4768, 0.914, 0.5931], ["Mg", 0.348, 0.8661, 0.8445], ["O", 0.0051, 0.9674, 0.9071], ["Mg", 0.4207, 0.909, 0.709], ["Mg", 0.1221, 0.3802, 0.6084], ["Mg", 0.1895, 0.58, 0.9153], ["Mg", 0.3337, 0.2756, 0.8098], ["Mg", 0.7949, 0.1513, 0.6664], ["O", 0.7572, 0.5224, 0.6599], ["Mg", 0.5948, 0.3499, 0.8355], ["O", 0.2988, 0.5365, 0.7693], ["Mg", 0.8056, 0.2935, 0.9097], ["O", 0.8135, 0.4711, 0.9389], ["O", 0.4489, 0.1781, 0.636], ["O", 0.2454, 0.4931, 0.6328], ["O", 0.3441, 0.9959, 0.5702], ["Mg", 0.6357, 0.7747, 0.9397], ["O", 0.9888, 0.477, 0.7929], ["Mg", 0.7926, 0.1685, 0.8201], ["O", 0.2362, 0.9799, 0.8569], ["Mg", 0.6998, 0.5151, 0.897], ["O", 0.9368, 0.3752, 0.4742], ["O", 0.6845, 0.0241, 0.6738], ["O", 0.4428, 0.4527, 0.487], ["O", 0.1219, 0.7025, 0.7776], ["O", 0.128, 0.182, 0.8731], ["O", 0.5667, 0.8468, 0.732], ["O", 0.9443, 0.3509, 0.8757], ["Mg", 0.0516, 0.9015, 0.5257], ["O", 0.2135, 0.7571, 0.5935], ["Mg", 0.7581, 0.2782, 0.7521], ["O", 0.9972, 0.9957, 0.81], ["Mg", 0.9305, 0.03, 0.7541], ["Mg", 0.04, 0.7782, 0.612], ["O", 0.7887, 0.875, 0.8814], ["O", 0.7717, 0.7783, 0.4987], ["O", 0.993, 0.3392, 0.6429], ["O", 0.0985, 0.1169, 0.4672], ["Mg", 0.8191, 0.4017, 0.5176], ["Mg", 0.9242, 0.9306, 0.8556], ["O", 0.8865, 0.8611, 0.6298], ["O", 0.1115, 0.9294, 0.6422], ["Mg", 0.2031, 0.9416, 0.5948], ["Mg", 0.6491, 0.0019, 0.7423], ["O", 0.9855, 0.6261, 0.6316], ["O", 0.9779, 0.7704, 0.5537], ["O", 0.6277, 0.0692, 0.4708], ["O", 0.0274, 0.5481, 0.7096], ["O", 0.3202, 0.5013, 0.5522], ["Mg", 0.7108, 0.0138, 0.8977], ["Mg", 0.7224, 0.7793, 0.7501], ["Mg", 0.8665, 0.4278, 0.8325], ["Mg", 0.6672, 0.5735, 0.7998], ["O", 0.5899, 0.55, 0.5546], ["O", 0.1918, 0.1522, 0.6874], ["Mg", 0.8621, 0.2931, 0.6074], ["O", 0.1158, 0.3304, 0.7347], ["O", 0.9546, 0.7509, 0.9486], ["Mg", 0.6679, 0.6066, 0.7], ["O", 0.9287, 0.2418, 0.948], ["O", 0.0734, 0.4919, 0.5682], ["O", 0.8922, 0.1857, 0.7722], ["O", 0.2377, 0.7019, 0.6833], ["O", 0.6298, 0.242, 0.7173], ["O", 0.7579, 0.6658, 0.5883], ["Mg", 0.4169, 0.1506, 0.5691], ["O", 0.6332, 0.8657, 0.606], ["O", 0.4641, 0.0638, 0.7295], ["Mg", 0.1294, 0.5884, 0.6658], ["O", 0.5443, 0.4987, 0.712], ["Mg", 0.0547, 0.4131, 0.518], ["O", 0.8572, 0.1233, 0.6084], ["O", 0.6581, 0.1006, 0.7909], ["O", 0.4053, 0.9293, 0.4709], ["O", 0.5212, 0.491, 0.8121], ["Mg", 0.947, 0.6924, 0.5002], ["Mg", 0.3618, 0.7287, 0.9212], ["Mg", 0.5337, 0.2187, 0.915], ["Mg", 0.9767, 0.324, 0.7632], ["O", 0.6442, 0.6707, 0.8954], ["Mg", 0.6404, 0.3791, 0.6795], ["Mg", 0.8964, 0.5364, 0.7462], ["Mg", 0.341, 0.3458, 0.5211], ["O", 0.3194, 0.6773, 0.498], ["O", 0.6411, 0.3459, 0.8936], ["Mg", 0.7076, 0.0164, 0.6006], ["Mg", 0.9193, 0.564, 0.5751], ["Mg", 0.3429, 0.7501, 0.6398], ["O", 0.2071, 0.8823, 0.5095], ["Mg", 0.1191, 0.3489, 0.8691], ["Mg", 0.5056, 0.8164, 0.7856], ["O", 0.8618, 0.381, 0.7233], ["O", 0.7437, 0.3335, 0.8083], ["Mg", 0.2395, 0.5364, 0.4896], ["O", 0.6404, 0.7424, 0.8106], ["O", 0.0564, 0.9163, 0.7351], ["O", 0.8147, 0.4202, 0.5767], ["O", 0.3622, 0.3571, 0.9864], ["Mg", 0.9698, 0.2148, 0.482], ["Mg", 0.5261, 0.7083, 0.8571], ["Mg", 0.4554, 0.9505, 0.9256], ["O", 0.8021, 0.9251, 0.7432], ["Mg", 0.277, 0.1174, 0.8911], ["O", 0.4864, 0.2272, 0.8236], ["Mg", 0.3018, 0.7848, 0.5426], ["O", 0.2692, 0.3953, 0.8432], ["O", 0.3877, 0.3047, 0.7532], ["O", 0.6442, 0.6679, 0.9856], ["O", 0.393, 0.7162, 0.817], ["O", 0.4663, 0.3103, 0.5599], ["Mg", 0.1693, 0.9205, 0.9074], ["Mg", 0.0387, 0.8436, 0.7899], ["Mg", 0.0987, 0.0141, 0.6913], ["O", 0.5878, 0.1104, 0.5737], ["Mg", 0.8163, 0.8213, 0.5724], ["O", 0.1427, 0.6047, 0.974], ["Mg", 0.2888, 0.7002, 0.7721], ["O", 0.0063, 0.2519, 0.5407], ["Mg", 0.2904, 0.1796, 0.6433], ["Mg", 0.5437, 0.1278, 0.6806], ["O", 0.2367, 0.2598, 0.5957], ["Mg", 0.9122, 0.105, 0.5515], ["O", 0.8335, 0.1303, 0.4972], ["Mg", 0.8276, 0.6875, 0.643], ["O", 0.2949, 0.0018, 0.9375], ["O", 0.2007, 0.3715, 0.4914], ["Mg", 0.5404, 0.0726, 0.8333], ["O", 0.948, 0.0948, 0.6869], ["Mg", 0.9153, 0.4635, 0.6722], ["Mg", 0.5718, 0.2628, 0.6073], ["O", 0.6194, 0.603, 0.4706], ["Mg", 0.6724, 0.1363, 0.5241], ["O", 0.5266, 0.421, 0.6305], ["O", 0.0517, 0.5709, 0.8814], ["Mg", 0.9758, 0.4607, 0.9195], ["O", 0.4466, 0.7551, 0.5668], ["O", 0.4494, 0.8279, 0.8868], ["O", 0.2433, 0.142, 0.7868], ["O", 0.5525, 0.0613, 0.8931], ["Mg", 0.2456, 0.2787, 0.9546], ["Mg", 0.3357, 0.4053, 0.8978], ["O", 0.7543, 0.6145, 0.7518], ["Mg", 0.3572, 0.5409, 0.8291], ["Mg", 0.0456, 0.2453, 0.6875], ["Mg", 0.9844, 0.1433, 0.9023], ["Mg", 0.8139, 0.9056, 0.6835], ["O", 0.7191, 0.9368, 0.9517], ["O", 0.3656, 0.2455, 0.9119], ["O", 0.7141, 0.2765, 0.6395]]}, "structure_after_r2scan": {"lattice_angstrom": [[11.782, 0.0, 0.0], [0.0, 11.782, 0.0], [0.0, 0.0, 33.309]], "sites_fractional": [["Ga", 0.0189, 0.001, 0.4365], ["In", 0.2268, 0.2317, 0.4497], ["Ga", 0.9978, 0.4862, 0.4399], ["In", 0.2835, 0.7984, 0.4527], ["Ga", 0.511, 0.0011, 0.4398], ["In", 0.7233, 0.2157, 0.4483], ["Ga", 0.5123, 0.5125, 0.4417], ["In", 0.718, 0.7232, 0.441], ["As", 0.1193, 0.3672, 0.3961], ["As", 0.3874, 0.1367, 0.402], ["As", 0.1312, 0.8678, 0.398], ["As", 0.3838, 0.6368, 0.4013], ["As", 0.6167, 0.367, 0.4008], ["As", 0.8839, 0.1282, 0.3981], ["As", 0.6138, 0.8693, 0.3957], ["As", 0.884, 0.6252, 0.4002], ["Ga", 0.9992, 0.2507, 0.3528], ["In", 0.2568, 0.0061, 0.3551], ["Ga", 0.0019, 0.749, 0.3547], ["In", 0.2539, 0.5038, 0.3556], ["Ga", 0.4997, 0.2537, 0.3543], ["In", 0.7519, 0.0001, 0.3539], ["Ga", 0.496, 0.7458, 0.3527], ["In", 0.7494, 0.4963, 0.3554], ["As", 0.1151, 0.125, 0.3095], ["As", 0.385, 0.375, 0.3095], ["As", 0.1151, 0.625, 0.3095], ["As", 0.385, 0.875, 0.3095], ["As", 0.6151, 0.125, 0.3095], ["As", 0.885, 0.375, 0.3095], ["As", 0.6151, 0.625, 0.3095], ["As", 0.885, 0.875, 0.3095], ["Ga", 0.0, 0.0, 0.2653], ["In", 0.25, 0.25, 0.2653], ["Ga", 0.0, 0.5, 0.2653], ["In", 0.25, 0.75, 0.2653], ["Ga", 0.5, 0.0, 0.2653], ["In", 0.75, 0.25, 0.2653], ["Ga", 0.5, 0.5, 0.2653], ["In", 0.75, 0.75, 0.2653], ["As", 0.1151, 0.375, 0.2211], ["As", 0.385, 0.125, 0.2211], ["As", 0.1151, 0.875, 0.2211], ["As", 0.385, 0.625, 0.2211], ["As", 0.6151, 0.375, 0.2211], ["As", 0.885, 0.125, 0.2211], ["As", 0.6151, 0.875, 0.2211], ["As", 0.885, 0.625, 0.2211], ["Ga", 0.0, 0.25, 0.1769], ["In", 0.25, 0.0, 0.1769], ["Ga", 0.0, 0.75, 0.1769], ["In", 0.25, 0.5, 0.1769], ["Ga", 0.5, 0.25, 0.1769], ["In", 0.75, 0.0, 0.1769], ["Ga", 0.5, 0.75, 0.1769], ["In", 0.75, 0.5, 0.1769], ["As", 0.1151, 0.125, 0.1326], ["As", 0.385, 0.375, 0.1326], ["As", 0.1151, 0.625, 0.1326], ["As", 0.385, 0.875, 0.1326], ["As", 0.6151, 0.125, 0.1326], ["As", 0.885, 0.375, 0.1326], ["As", 0.6151, 0.625, 0.1326], ["As", 0.885, 0.875, 0.1326], ["Ga", 0.9959, 0.9955, 0.0852], ["In", 0.245, 0.2518, 0.0881], ["Ga", 0.9983, 0.4987, 0.0885], ["In", 0.2451, 0.7572, 0.0871], ["Ga", 0.4946, 0.003, 0.0913], ["In", 0.7512, 0.2521, 0.0864], ["Ga", 0.5031, 0.499, 0.0895], ["In", 0.7556, 0.7504, 0.0864], ["As", 0.0988, 0.366, 0.0437], ["As", 0.3816, 0.1225, 0.0457], ["As", 0.1123, 0.8709, 0.0361], ["As", 0.3849, 0.623, 0.0472], ["As", 0.6205, 0.3879, 0.0422], ["As", 0.8716, 0.1152, 0.0384], ["As", 0.6112, 0.887, 0.0487], ["As", 0.8946, 0.6219, 0.0417], ["Ga", 0.0026, 0.2239, 0.9954], ["In", 0.2358, 0.0225, 0.9972], ["Ga", 0.0327, 0.7055, 0.9926], ["In", 0.2491, 0.4911, 0.008], ["Ga", 0.4822, 0.2698, 0.0067], ["In", 0.6795, 0.0471, 0.9989], ["Ga", 0.5166, 0.7393, 0.0094], ["In", 0.7452, 0.5245, 0.9944], ["Mg", 0.1971, 0.5812, 0.5821], ["O", 0.5049, 0.6749, 0.6474], ["Mg", 0.8734, 0.8905, 0.9359], ["O", 0.8062, 0.1369, 0.8803], ["O", 0.7284, 0.7558, 0.6848], ["Mg", 0.1263, 0.0771, 0.8248], ["Mg", 0.3355, 0.0119, 0.7716], ["Mg", 0.7087, 0.6283, 0.5232], ["O", 0.7691, 0.5572, 0.8449], ["Mg", 0.4374, 0.4557, 0.7557], ["Mg", 0.1336, 0.494, 0.7508], ["Mg", 0.9668, 0.0071, 0.6226], ["O", 0.8563, 0.5576, 0.5176], ["Mg", 0.3065, 0.0085, 0.5083], ["Mg", 0.4377, 0.6035, 0.5302], ["Mg", 0.2398, 0.23, 0.736], ["O", 0.4665, 0.8054, 0.962], ["Mg", 0.5147, 0.1988, 0.7619], ["O", 0.3481, 0.5685, 0.8951], ["O", 0.4206, 0.8926, 0.651], ["O", 0.0726, 0.5733, 0.4791], ["O", 0.5741, 0.1777, 0.9721], ["Mg", 0.5857, 0.8291, 0.663], ["Mg", 0.0211, 0.7163, 0.8966], ["Mg", 0.7959, 0.9489, 0.4925], ["Mg", 0.1532, 0.7933, 0.7202], ["O", 0.1861, 0.7521, 0.9079], ["O", 0.1401, 0.1633, 0.9777], ["Mg", 0.0313, 0.614, 0.8235], ["O", 0.2968, 0.1721, 0.5154], ["O", 0.1688, 0.4, 0.9239], ["O", 0.0636, 0.0242, 0.5662], ["O", 0.7881, 0.9768, 0.5501], ["Mg", 0.4485, 0.5309, 0.6645], ["O", 0.6793, 0.302, 0.5048], ["Mg", 0.5597, 0.4002, 0.5244], ["O", 0.4409, 0.9521, 0.8101], ["Mg", 0.7566, 0.7268, 0.8548], ["Mg", 0.1499, 0.1733, 0.5502], ["O", 0.9528, 0.9156, 0.4762], ["Mg", 0.6798, 0.4949, 0.6036], ["Mg", 0.5789, 0.7034, 0.5929], ["O", 0.9631, 0.7621, 0.8412], ["O", 0.298, 0.8577, 0.747], ["Mg", 0.3671, 0.4046, 0.5982], ["Mg", 0.4713, 0.9123, 0.5924], ["Mg", 0.3377, 0.8633, 0.8438], ["O", 0.9983, 0.9754, 0.9079], ["Mg", 0.4143, 0.9058, 0.7084], ["Mg", 0.1149, 0.3758, 0.608], ["Mg", 0.183, 0.5728, 0.9152], ["Mg", 0.3273, 0.2721, 0.8092], ["Mg", 0.787, 0.147, 0.6665], ["O", 0.7513, 0.5199, 0.6591], ["Mg", 0.5865, 0.349, 0.8352], ["O", 0.2925, 0.5342, 0.7678], ["Mg", 0.7923, 0.2945, 0.91], ["O", 0.806, 0.4668, 0.9383], ["O", 0.4422, 0.1766, 0.6358], ["O", 0.239, 0.4891, 0.6323], ["O", 0.3378, 0.9929, 0.5692], ["Mg", 0.6326, 0.7741, 0.9403], ["O", 0.9826, 0.474, 0.7933], ["Mg", 0.7836, 0.168, 0.8209], ["O", 0.225, 0.9756, 0.857], ["Mg", 0.6923, 0.5154, 0.8971], ["O", 0.9326, 0.3729, 0.473], ["O", 0.6773, 0.0192, 0.6728], ["O", 0.4386, 0.4517, 0.4863], ["O", 0.1157, 0.6985, 0.777], ["O", 0.1226, 0.1846, 0.8707], ["O", 0.5595, 0.8432, 0.7317], ["O", 0.9363, 0.3411, 0.8746], ["Mg", 0.0472, 0.901, 0.524], ["O", 0.2076, 0.7547, 0.5928], ["Mg", 0.7524, 0.2762, 0.7523], ["O", 0.991, 0.9903, 0.81], ["Mg", 0.9225, 0.0262, 0.7551], ["Mg", 0.0332, 0.7769, 0.6112], ["O", 0.786, 0.8732, 0.8815], ["O", 0.769, 0.7761, 0.4986], ["O", 0.9855, 0.337, 0.6429], ["O", 0.0964, 0.1162, 0.4652], ["Mg", 0.8147, 0.3969, 0.5171], ["Mg", 0.9245, 0.9246, 0.8567], ["O", 0.8803, 0.86, 0.6288], ["O", 0.1056, 0.9281, 0.6418], ["Mg", 0.1975, 0.9387, 0.5947], ["Mg", 0.6418, 0.9997, 0.7425], ["O", 0.9794, 0.6246, 0.6307], ["O", 0.9738, 0.7718, 0.5526], ["O", 0.6288, 0.0646, 0.4701], ["O", 0.0207, 0.5469, 0.7092], ["O", 0.3129, 0.5004, 0.5511], ["Mg", 0.7049, 0.0114, 0.8975], ["Mg", 0.7159, 0.7773, 0.7491], ["Mg", 0.8593, 0.4268, 0.8332], ["Mg", 0.6601, 0.5719, 0.7994], ["O", 0.5839, 0.5483, 0.5538], ["O", 0.184, 0.1507, 0.6871], ["Mg", 0.8524, 0.2907, 0.6084], ["O", 0.1087, 0.3279, 0.7349], ["O", 0.9502, 0.7508, 0.9486], ["Mg", 0.6622, 0.6048, 0.6991], ["O", 0.9353, 0.2619, 0.9477], ["O", 0.0665, 0.4882, 0.5679], ["O", 0.8858, 0.1825, 0.773], ["O", 0.2317, 0.6991, 0.6823], ["O", 0.6249, 0.2378, 0.7173], ["O", 0.7528, 0.6637, 0.5872], ["Mg", 0.4107, 0.1485, 0.5687], ["O", 0.6277, 0.8639, 0.605], ["O", 0.4583, 0.0604, 0.7291], ["Mg", 0.1228, 0.5859, 0.6652], ["O", 0.5392, 0.4957, 0.7115], ["Mg", 0.0516, 0.4114, 0.5172], ["O", 0.8511, 0.1212, 0.6079], ["O", 0.6509, 0.0966, 0.7914], ["O", 0.4021, 0.9287, 0.4696], ["O", 0.5141, 0.489, 0.8112], ["Mg", 0.945, 0.6864, 0.501], ["Mg", 0.3531, 0.7249, 0.9215], ["Mg", 0.5266, 0.2153, 0.9143], ["Mg", 0.9709, 0.3206, 0.7643], ["O", 0.6363, 0.6711, 0.8957], ["Mg", 0.6348, 0.3762, 0.6795], ["Mg", 0.8901, 0.5335, 0.7465], ["Mg", 0.3364, 0.3437, 0.5203], ["O", 0.3161, 0.6766, 0.497], ["O", 0.6303, 0.3465, 0.8934], ["Mg", 0.7012, 0.0142, 0.6001], ["Mg", 0.912, 0.5574, 0.5757], ["Mg", 0.3379, 0.7481, 0.6396], ["O", 0.2027, 0.8805, 0.5077], ["Mg", 0.1123, 0.3528, 0.8666], ["Mg", 0.4991, 0.8144, 0.7856], ["O", 0.8567, 0.378, 0.7235], ["O", 0.7358, 0.3325, 0.8083], ["Mg", 0.2377, 0.5346, 0.4894], ["O", 0.6326, 0.7405, 0.8107], ["O", 0.0475, 0.9115, 0.7346], ["O", 0.805, 0.4148, 0.5763], ["O", 0.3612, 0.3571, 0.9858], ["Mg", 0.9687, 0.2133, 0.4816], ["Mg", 0.5172, 0.706, 0.8574], ["Mg", 0.4469, 0.9468, 0.925], ["O", 0.7943, 0.9233, 0.7429], ["Mg", 0.2663, 0.1142, 0.8908], ["O", 0.4795, 0.2247, 0.8236], ["Mg", 0.2959, 0.7832, 0.542], ["O", 0.2635, 0.3942, 0.8418], ["O", 0.3817, 0.3013, 0.7526], ["O", 0.6415, 0.6668, 0.9859], ["O", 0.3853, 0.7133, 0.8163], ["O", 0.4597, 0.3088, 0.5594], ["Mg", 0.159, 0.9158, 0.9077], ["Mg", 0.0323, 0.8388, 0.7897], ["Mg", 0.092, 0.0116, 0.6914], ["O", 0.5812, 0.1087, 0.5731], ["Mg", 0.811, 0.8209, 0.5708], ["O", 0.1407, 0.6017, 0.9741], ["Mg", 0.2827, 0.6976, 0.7709], ["O", 0.0049, 0.2499, 0.5396], ["Mg", 0.2841, 0.1787, 0.6435], ["Mg", 0.5373, 0.1251, 0.6803], ["O", 0.2298, 0.2556, 0.5955], ["Mg", 0.9079, 0.1038, 0.5511], ["O", 0.831, 0.1318, 0.4966], ["Mg", 0.8215, 0.6869, 0.642], ["O", 0.2867, 0.9984, 0.937], ["O", 0.1975, 0.3703, 0.49], ["Mg", 0.5323, 0.0697, 0.8334], ["O", 0.9406, 0.0915, 0.6863], ["Mg", 0.9086, 0.4618, 0.6724], ["Mg", 0.5653, 0.2605, 0.607], ["O", 0.6191, 0.6001, 0.4694], ["Mg", 0.6699, 0.1322, 0.5242], ["O", 0.5213, 0.4199, 0.6296], ["O", 0.0468, 0.5575, 0.8807], ["Mg", 0.9745, 0.4319, 0.9238], ["O", 0.4411, 0.7533, 0.566], ["O", 0.4374, 0.8244, 0.8865], ["O", 0.2367, 0.1381, 0.786], ["O", 0.5458, 0.0568, 0.8931], ["Mg", 0.2433, 0.2764, 0.955], ["Mg", 0.3299, 0.4006, 0.8964], ["O", 0.7477, 0.6124, 0.7513], ["Mg", 0.3507, 0.539, 0.8278], ["Mg", 0.0364, 0.2432, 0.688], ["Mg", 0.9767, 0.1546, 0.8997], ["Mg", 0.8099, 0.9039, 0.6833], ["O", 0.715, 0.936, 0.9517], ["O", 0.3588, 0.2405, 0.9116], ["O", 0.7059, 0.2717, 0.6399]]}, "definitions": "The barrier for holes is the channel's valence edge less the insulator's, and that for electrons is the insulator's conduction edge less the channel's. By our own rule, the glass's valence edge passes over one filled level for every 20 anions, which in oxides usually puts it 0.2 to 0.7 eV under the highest, and with nitrogen can put it further. Its conduction edge passes over up to as many empty levels that are spread over fewer than ten atoms.", "run_times": ["r²SCAN and HSE06 on the channel's crystal in our DFT code (8 atoms): 279 s on 16 vCPUs (AMD EPYC).", "melt, quench and vibrations of the glass with PET-MAD, 6 runs (132 atoms): 2,167 to 2,276 s each on 4 vCPUs (AMD EPYC).", "r²SCAN relaxation of the glass in our DFT code, 6 runs (132 atoms): 111 to 925 s each on 16 vCPUs (AMD EPYC, Intel Xeon).", "levels of the glass in our DFT code, once with HSE06 and twice with dielectric-dependent PBE0, 6 runs (132 atoms): 323 to 548 s each on 16 vCPUs (AMD EPYC).", "melt and quench of the insulator on the channel with PET-MAD, 10 runs (282 atoms): 1,409 to 3,086 s each on 16 vCPUs (AMD EPYC).", "r²SCAN relaxation of the stack in our DFT code, 10 runs (282 atoms): 256 to 547 s each on 16 vCPUs (AMD EPYC, Intel Xeon)."]}